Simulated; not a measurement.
{"formula": "MnRuZn2", "space_group": "I4/mmm", "property": "Mössbauer parameters", "of": {"nucleus": "99Ru"}, "method": {"name": "r²SCAN", "program": "dft", "known_error": "In our tests its isomer shifts missed 11 measured ones by 0.06 mm/s on average, of a range of 1.9."}, "notes": ["The parameters are for atoms at rest. Velocities are for the γ ray of 89.4 keV. The coupling is eQVzz, for the excited level's tabulated quadrupole moment Q of +231 mb (Stone, IAEA, INDC(NDS)-0833, 2021).", "The hyperfine field rests on the calculated magnetic order, leaves out its orbital and dipolar parts, which can be as large, and isn't given as a value. In our tests on two oxides, with parallel spins, it was 0.9 and 2.9 times the measured one.", "The isomer shift is against Ru metal, from the density at the nucleus by a straight line that is fitted to the measured shifts of 11 sites. Four of those are complex ions, which we calculated in salts of our own choice. We haven't compared this nucleus's calculated couplings with measured ones.", "The gradients are those of the magnetic state, whose order, uneven filling of the orbitals or slight distortion can give a site a gradient or an asymmetry that the structure's symmetry forbids.", "The remaining notes are on the crystal's structure and ground state.", "r²SCAN can give a metal moments that are too large, or that the real one lacks, and can choose the wrong order."], "caution": "The crystal's structure or ground state is in some doubt; see the notes after the results.", "structure": {"cell": {"a": 3.787, "c": 7.623}, "sites": [["Mn", "2a", 0, 0, 0], ["Ru", "2b", 0, 0, 0.5], ["Zn", "4d", 0, 0.5, 0.25]], "relaxed_in": "r²SCAN", "starting_structure": "a calculated one from the Alexandria database"}, "values": {"sites": {"Ru": {"isomer_shift_mm_per_s": -0.39, "quadrupole_coupling_mm_per_s": -0.32, "Vzz_1e21_V_per_m2": -4.1, "asymmetry": 0, "Vzz_axis": "along c", "contact_hyperfine_field_T": null}}}, "ground_state": {"method": "r²SCAN", "program": "dft", "energy_above_hull_meV_per_atom": 0, "magnetic_order": "ferromagnetic"}, "notes_on_the_results": {"notes": ["At Ru the calculation gives a contact hyperfine field of −31.4 T, counted as positive along the crystal's net spin moment.", "By Löwdin's projections, Ru's d orbitals hold 7.89 electrons, and dxy + dx²−y² − (dxz + dyz)/2 − dz² is −0.20, with z along the axis of Vzz. These counts move charge from anions to cations, so they compare only between sites with like neighbours, and to about 0.03 electron. A positive imbalance makes Vzz more positive, but uneven p orbitals, which aren't counted, often outweigh it.", "The remaining notes are on the crystal's structure and ground state.", "The ground state leaves out spin–orbit coupling, which is strong on Ru, and can change or remove the moments, and with them the order and any gap."]}, "run_times": {"this_property": ["r²SCAN single point with electric field gradients, 2 runs (4 atoms, spin-polarised): 31 s (7,776 k-points) and 75 s (18,000 k-points) on 16 vCPUs (AMD EPYC).", "r²SCAN single point (4 atoms, 3,888 k-points, spin-polarised): 71 s on 4 vCPUs (AMD EPYC).", "Together these used 33 vCPU-minutes."]}}